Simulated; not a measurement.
{"formula": "Zr2Ti2Zn", "space_group": "C2/c", "property": "Bader charges", "method": {"name": "r²SCAN, with Bader's analysis of the density", "program": "our DFT code", "known_error": "In our tests on over 100 crystals, our DFT code's and VASP's mean charges of an element differed by 0.01 e in the median, and by about 0.3 e at most, in perchlorates, where our DFT code's match a calculation with all the electrons."}, "notes": ["A Bader charge is not an oxidation state: in a salt it's usually smaller, and in an alloy it also counts how the atoms share the space.", "Our own script averages the atoms' charges, and gives any maximum of the density on a bond between two like atoms of a non-metal or metalloid to those atoms.", "Electrons between the atoms, as in an electride, count as an atom's unless the density has a maximum there.", "The remaining notes are on the crystal's structure and ground state.", "r²SCAN can give a metal moments that are too large, or that the real one lacks, and can choose the wrong order."], "structure": {"cell": {"a": 10.082, "b": 5.391, "c": 7.455, "beta": 111.06}, "sites": [["Zr", "8f", 0.2186, 0.1066, 0.166], ["Ti", "8f", 0.0746, 0.3211, 0.4398], ["Zn", "4e", 0, 0.8265, 0.25]], "relaxed_in": "r²SCAN", "starting_structure": "a calculated one from the Alexandria database"}, "values": {"mean_charges_e": {"Zr": 0.33, "Ti": 0.38, "Zn": -1.41}, "mean_basin_volumes_Å3": {"Zr": 20.3, "Ti": 16.0, "Zn": 21.9}}, "ground_state": {"method": "r²SCAN", "program": "our DFT code", "energy_above_hull_meV_per_atom": 54, "magnetic_order": "antiferromagnetic"}, "run_times": {"this_property": ["Our DFT code, r²SCAN single point with Bader charges (20 atoms, 240 k-points, spin-polarised): 2.1 min on 16 vCPUs (AMD EPYC)."]}}